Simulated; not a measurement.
{"formula": "MgCoAs", "space_group": "Pnma", "property": "plasma frequency and Fermi velocity", "method": {"name": "r²SCAN", "program": "Our DFT code and BoltzTraP2 26.3.1", "known_error": "In our tests on 28 metals, its plasma frequencies missed the measured ones by 13% in the median and were mostly too high, most of all in the magnets Fe and FeSn, at 1.7 and 2.6 times the measured."}, "notes": ["BoltzTraP2 interpolated the bands from 325 irreducible k-points. The sums over the Fermi surface are at 300 K, without spin–orbit coupling. The plasma frequency is Drude's, unscreened. All electrons are taken to have one mean free path λ, which isn't calculated. Correlations that make electrons heavier are left out.", "These are the figures of the magnetic order that is given, and can change much with that order.", "The remaining notes are on the crystal's structure and ground state.", "r²SCAN puts the magnetic metals Cr, Fe and Co too low in energy beside many of their compounds, so one that has been made can seem unstable, most of all where that element is among its competing phases.", "r²SCAN can give a metal moments that are too large, or that the real one lacks, and can choose the wrong order."], "caution": "The crystal's structure or ground state is in some doubt; see the notes after the results.", "values": {"plasma_frequency_eV": 3.03, "rms_fermi_velocity_1e5_m_per_s": 3.36, "resistivity_times_mean_free_path_1e-16_ohm_m2": 18.7, "lowest_plasma_frequency_eV": 1.47, "highest_plasma_frequency_eV": 4.41, "resistivity_times_mean_free_path_along_best_axis_1e-16_ohm_m2": 8.67, "resistivity_times_mean_free_path_along_worst_axis_1e-16_ohm_m2": 79.7}, "structure": {"cell": {"a": 6.461, "b": 3.953, "c": 6.887}, "sites": [["Mg", "4c", 0.0045, 0.25, 0.1832], ["Co", "4c", 0.144, 0.25, 0.5558], ["As", "4c", 0.2829, 0.25, 0.8808]], "relaxed_in": "r²SCAN", "starting_structure": "a calculated one from the Alexandria database"}, "ground_state": {"method": "r²SCAN", "program": "our DFT code", "energy_above_hull_meV_per_atom": 131, "magnetic_order": "antiferromagnetic"}, "repeats": [{"of": "a sum over the Fermi surface", "report": ["Fermi surface at 300 K, on the structure that our DFT code relaxed, by BoltzTraP2 on VASP's bands in r²SCAN without spin–orbit coupling.", "The plasma frequency is 4.42 eV along b, 2.43 along c and 1.46 along a, with a root mean square of 3.03. The root-mean-square velocity is 3.37 × 10⁵ m/s. On its own k-mesh and at 300 K, this sum has 0.45 states per eV and atom at the Fermi level.", "With one mean free path for all electrons, the resistivity times that path is 8.66 × 10⁻¹⁶ Ω m² along b, 30.8 along c and 80.7 along a, with a harmonic mean of 18.7.", "Each run chooses its own uniform k-mesh, which here has 1,176 points, so part of any difference from another run may be the mesh's."], "run_times": {"this_calculation": ["BoltzTraP2, band interpolation and Boltzmann transport, 2 runs (12 atoms, 10 bands): 4 s (117 irreducible k-points) and 5 s (325 irreducible k-points) on 4 vCPUs (AMD EPYC)."]}}], "notes_on_the_results": {"notes": ["The plasma frequency is 4.41 eV along b, 2.42 along c and 1.47 along a, with a root mean square of 3.03. On their own k-mesh, these sums have 0.46 states per eV and atom at the Fermi level.", "The resistivity times λ is 8.67 × 10⁻¹⁶ Ω m² along b, 31.0 along c and 79.7 along a, with a harmonic mean of 18.7.", "The remaining notes are on the crystal's structure and ground state.", "Another structure of this formula, one from Alexandria in space group P4/nmm, lies 26 meV per atom below the crystal."]}, "run_times": {"this_property": ["Our DFT code, r²SCAN single point with band energies, 3 runs (12 atoms, 540 k-points, spin-polarised): from 38 s (bands at 325 k-points) to 65 s (bands at 320 k-points) on 16 vCPUs (AMD EPYC), summing to 2.5 min.", "BoltzTraP2, band interpolation and Boltzmann transport, 2 runs (12 atoms, 10 bands): 4 s (325 irreducible k-points) and 5 s (117 irreducible k-points) on 4 vCPUs.", "Together these used 40 vCPU-minutes."]}}